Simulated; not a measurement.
{"formula": "Ti3VIn2", "space_group": "P-3m1", "property": "magnetic moments under pressure", "method": {"name": "r²SCAN, from cells of slightly less and more volume with the shape and atoms relaxed, at 0 K", "program": "dft", "known_error": "In our tests of r²SCAN on three strongly magnetic metals, the net moment's fall with pressure was within 12% of the measured one in two of them, but three times too small in YFe₂, and in 29 crystals whose d ln m/d ln V was 1 or more, another meta-GGA found no magnetic order in half, and typically differed by a factor of two in the rest."}, "notes": ["The remaining notes are on the crystal's structure and ground state.", "r²SCAN can give a metal moments that are too large, or that the real one lacks, and can choose the wrong order."], "structure": {"cell": {"a": 4.671, "c": 5.711}, "sites": [["Ti", "1a", 0, 0, 0], ["Ti", "2d", "1/3", "2/3", 0.3137], ["V", "1b", 0, 0, 0.5], ["In", "2d", "1/3", "2/3", 0.8]], "relaxed_in": "r²SCAN", "starting_structure": "a guess, made by putting other elements into a known structure and scaling its cell"}, "values": {"log_moment_slope_with_log_volume": 4.11, "hydrostatic_bulk_modulus_GPa": 95.7}, "ground_state": {"method": "r²SCAN", "program": "dft", "energy_above_hull_meV_per_atom": 48, "magnetic_order": "ferromagnetic"}, "notes_on_the_results": {"notes": ["With 2% less and more volume (steps of 0.02 in ln V), and the shape and atoms relaxed, in the same magnetic order, the pressure changes by +1.95 and −1.88 GPa, which is a bulk modulus of 95.7 GPa. Each 1% of volume changes a by 0.40% and c by 0.19%.", "The integral of the spin density's size, which is 0.67 μB per atom, changes by −9.11% when squeezed and by +7.32% when stretched, so d ln m/d ln V is 4.11. The net moment changes by −0.018 and −0.001 μB per formula unit."]}, "run_times": {"this_property": ["r²SCAN relaxation in a fixed cell, 7 runs (6 atoms, 972 k-points, spin-polarised): from 8 s (1 step) to 18 s (2 steps) on 16 vCPUs, summing to 95 s."]}}